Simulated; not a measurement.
{"formula": "Rb4Pu3SnTe8", "space_group": "R-3m", "property": "Mössbauer parameters", "of": {"nucleus": "119Sn"}, "method": {"name": "r²SCAN+rVV10", "program": "dft", "known_error": "In our tests its isomer shifts missed 27 measured ones by 0.12 mm/s on average, and its splittings were typically a quarter off, and too large for tin(II)."}, "notes": ["The parameters are for atoms at rest. Velocities are for the γ ray of 23.87 keV. The splitting has the sign of eQVzz, for the excited level's tabulated quadrupole moment Q of −132 mb (Stone, IAEA, INDC(NDS)-0833, 2021).", "The hyperfine field rests on the calculated magnetic order, leaves out its orbital and dipolar parts, and isn't given as a value. At Sb in Pd₂MnSb it was 15% too large (Phys. Rev. C 13, OSTI 7362589).", "The isomer shift is against CaSnO₃ or SnO₂, from the density at the nucleus by a straight line that is fitted to the measured shifts of 27 sites. How well it ranks similar crystals hasn't been tested.", "Spin–orbit coupling is left out, which can move the gradients at and beside Pu, Sn and Te. In our tests it moved some heavy elements' by next to nothing, and Bi's in Bi₂Se₃ by over half.", "The gradients are those of the magnetic state, whose order, uneven filling of the orbitals or slight distortion can give a site a gradient or an asymmetry that the structure's symmetry forbids.", "The remaining notes are on the crystal's structure and ground state.", "A partly filled 5f shell has several states in r²SCAN, and a calculation can end in one that is up to 0.1 eV per atom above the lowest, with another gap and another ranking of the magnetic orders. In our tests, r²SCAN's volumes for metals with moments on plutonium ran from 6% too small to 10% too large.", "The ground state's moments on plutonium are the spins alone, without the orbital moments that spin–orbit coupling brings. The real moments on plutonium, and their order, may be quite different, and in many such metals they vanish.", "DFT can miss strong correlation in the 5f bands of plutonium, so the real states at the Fermi level may be quite different.", "r²SCAN+rVV10 can give a metal moments that are too large, or that the real one lacks, and can choose the wrong order."], "caution": "The crystal's structure or ground state is in some doubt; see the notes after the results.", "values": {"sites": {"Sn": {"isomer_shift_mm_per_s": 3.66, "quadrupole_splitting_mm_per_s": 0.21, "Vzz_1e21_V_per_m2": -2.52, "asymmetry": 0, "Vzz_axis": "along c", "contact_hyperfine_field_T": null}}}, "structure": {"cell": {"a": 9.207, "c": 25.017}, "sites": [["Rb", "3a", 0, 0, 0], ["Rb", "9e", 0.5, 0, 0], ["Pu", "9d", 0.5, 0, 0.5], ["Sn", "3b", 0, 0, 0.5], ["Te", "6c", 0, 0, 0.2338], ["Te", "18h", 0.1629, 0.8371, 0.0995]], "relaxed_in": "r²SCAN+rVV10", "starting_structure": "a calculated one from the Alexandria database"}, "ground_state": {"method": "r²SCAN+rVV10", "program": "dft", "energy_above_hull_meV_per_atom": 21, "magnetic_order": "ferromagnetic", "kind_of_order_is_decided_in_this_method": false}, "notes_on_the_results": {"notes": ["At Sn the calculation gives a contact hyperfine field of −50.3 T, counted as positive along the crystal's net spin moment.", "By Löwdin's projections, Sn's valence shell holds 1.91 s and 1.83 p electrons, of which the p orbital along the axis of Vzz holds 0.65 electrons, and the two across it 0.59 each on average. These counts move charge from anions to cations, so they compare only between sites with like neighbours, and to about 0.03 electron. In our tests an imbalance of under 0.2 electron followed the gradient poorly. In a few test crystals an s electron was worth about +3.6 mm/s of shift, and a p electron −0.4.", "The remaining notes are on the crystal's structure and ground state.", "The magnetic order is undecided, since the lowest states are too close to rank with confidence."]}, "run_times": {"this_property": ["r²SCAN+rVV10 single point with electric field gradients, 2 runs (16 atoms, spin-polarised): 5.1 min (7×7×7 k-mesh) and 5.5 min (196 k-points) on 16 vCPUs (Intel Xeon).", "r²SCAN+rVV10 single point (16 atoms, 8×8×8 k-mesh, spin-polarised): 8.4 min on 16 vCPUs (Intel Xeon).", "Together these used 5.1 vCPU-hours."]}}